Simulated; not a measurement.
{"formula": "Ac(OH)2Br", "space_group": "P2_1/m", "property": "relaxed structure and formation energy", "method": {"name": "r²SCAN", "program": "dft", "known_error": "On oxides and halides in our tests, it missed measured formation enthalpies by 0.07 eV per atom and volumes by 1% on average."}, "notes": ["A learned potential took the relaxation's first steps, and DFT finished it. No distortion of lower symmetry was looked for, except any that an order of spins or orbitals brings, so the crystal may be unstable against one.", "The values with spin–orbit coupling rest on a further run, with no atom moved. All the others leave it out.", "The hull is built from a list of measured and predicted phases of these elements, in the same method. Most of those were relaxed by a learned potential and then loosely by DFT, which in a few left the potential's cell as it was.", "The formation energy leaves out zero-point energy, which matters with so much hydrogen.", "A label such as O1 counts that element's sites, in the structure's order.", "The formation energy is relative to fcc Ac, O₂ molecules, H₂ molecules and solid Br₂.", "Our list of phases has no other structure of this formula, so none was compared.", "Actinium has no stable isotope, so this crystal is radioactive.", "The gap in r²SCAN is typically 20 to 30% too narrow, by our tests.", "With spin–orbit coupling a gap in r²SCAN is usually too narrow, so it needn't be nearer the real one than the gap without."], "values": {"formation_energy_eV_per_atom": -2.247, "energy_above_hull_meV_per_atom": 0, "cohesive_energy_eV_per_atom": 4.78, "band_gap_eV": 5.17, "gap_is_direct": true, "least_direct_gap_eV": 5.17, "density_g_per_cm3": 6.1, "volume_Å3_per_atom": 15.48, "magnetic_order": "none", "formation_energy_with_spin_orbit_eV_per_atom": -2.243, "band_gap_with_spin_orbit_eV": 5.01, "least_direct_gap_with_spin_orbit_eV": 5.01, "dimensions_of_bonding": 3, "is_polar": false, "nearest_neighbours_Å": {"O–H": 0.97, "Ac–O": 2.54, "H–Br": 2.77}, "neighbours": {"Ac": "6 O at 2.54 to 2.66 Å and 3 Br (2 at 3.32 and 1 at 3.36 Å)", "O1": "1 H at 0.97 Å and 3 Ac (1 at 2.54 and 2 at 2.66 Å)", "O2": "1 H at 0.97 Å and 3 Ac (1 at 2.60 and 2 at 2.62 Å)", "H1": "1 O at 0.97 Å, facing 2 Br at 2.77 Å (O–H···Br 123°)", "H2": "1 O at 0.97 Å, facing 1 Br at 3.02 Å (O–H···Br 166°)", "Br": "2 H at 2.77 Å (bonded to other atoms) and 3 Ac (2 at 3.32 and 1 at 3.36 Å)"}, "lowest_mixture_of_other_formulas": [{"formula": "H2O", "space_group": "Cmc2_1", "share_of_atoms": 0.5, "formation_energy_eV_per_atom": -1.045, "structure_is_from": "the Materials Project"}, {"formula": "AcOBr", "space_group": "P4/nmm", "share_of_atoms": 0.5, "formation_energy_eV_per_atom": -3.309, "structure_is_from": "the Materials Project"}], "energy_above_that_mixture_meV_per_atom": -70}, "structure": {"cell": {"a": 6.584, "b": 4.197, "c": 7.353, "beta": 113.93}, "sites": [["Ac", "2e", 0.1876, 0.25, 0.371], ["O", "2e", 0.0731, 0.25, 0.6621], ["O", "2e", 0.604, 0.25, 0.4255], ["H", "2e", 0.1936, 0.25, 0.7928], ["H", "2e", 0.6054, 0.25, 0.2946], ["Br", "2e", 0.7301, 0.25, 0.9427]], "relaxed_in": "r²SCAN", "before_relaxation": {"source": "a guess, made by putting other elements into another crystal's structure, and relaxing or resizing it with learned potentials", "space_group": "P2_1/m", "cell": {"a": 6.568, "b": 4.133, "c": 7.218, "beta": 113.85}, "sites": [["Ac", "2e", 0.1917, 0.25, 0.3762], ["O", "2e", 0.0685, 0.25, 0.6628], ["O", "2e", 0.6044, 0.25, 0.421], ["H", "2e", 0.1875, 0.25, 0.7974], ["H", "2e", 0.5941, 0.25, 0.2832], ["Br", "2e", 0.7298, 0.25, 0.9422]]}}, "notes_on_the_results": {"notes": ["Through its 6 O and 3 Br, Ac shares faces with 2 Ac, and edges with 6 Ac.", "The relaxed crystal is itself among the listed phases, one built by analogy with a form of NdO₂H₂Cl.", "No moments survive from a start with parallel spins.", "The band gap is direct, at Γ."]}, "run_times": {"relaxation_and_ground_state": ["The learned potential PET-MAD, first guess at the structure, which DFT may not use (12 atoms): 13 s on 4 vCPUs (AMD EPYC).", "r²SCAN single point, 3 runs (12 atoms): from 5 s (36 k-points) to 31 s (48 k-points, spin-polarised) on 4 vCPUs, summing to 50 s.", "r²SCAN relaxation (12 atoms, 48 k-points, 12 steps): 44 s on 4 vCPUs (AMD EPYC).", "r²SCAN single point with band energies (12 atoms, 48 k-points, bands at 120 k-points): 6 s on 16 vCPUs (AMD EPYC).", "r²SCAN single point with band energies (12 atoms, 48 k-points, bands at 5 k-points): 9 s on 4 vCPUs (Intel Xeon).", "r²SCAN+SOC single point with band energies, 2 runs (12 atoms, 36 k-points): 13 s (bands at 11 k-points) and 45 s (with a search for the band edges over many further k-points) on 16 vCPUs (AMD EPYC).", "Together these used 25 vCPU-minutes."]}}